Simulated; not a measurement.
{"formula": "KLuW2O8", "space_group": "C2/c", "property": "electric field gradients and quadrupole couplings", "method": {"name": "r²SCAN", "program": "dft", "known_error": "In our tests on 74 crystals, 83 quadrupole couplings of various elements lay typically 10% from the measured ones, and within 25% four times in five, though small ones can be far off."}, "notes": ["The gradients are for atoms at rest. Vzz is the tensor's principal value of largest size. A coupling is the size of eQVzz/h, for the isotope's tabulated quadrupole moment Q (Stone, IAEA, INDC(NDS)-0833, 2021). A site's number counts its element's sites in the structure's order.", "Spin–orbit coupling is left out, which can move the gradients at and beside Lu and W. In our tests it moved some heavy elements' by next to nothing, and Bi's in Bi₂Se₃ by over half.", "We haven't compared a gradient at W with measurement, so the known error doesn't cover it.", "The remaining notes are on the crystal's structure and ground state.", "In a wide-gap oxide of Ti, V, Nb, Ta, Mo or W, the gap in r²SCAN is typically 0 to 15% below the measured edge of absorption, by our tests."], "caution": "Some of these results are doubtful; see the notes after them.", "values": {"sites": {"K": {"Vzz_1e21_V_per_m2": 0.61, "asymmetry": 0.19, "Vzz_axis": "at 89° to its shortest bond (to O)", "isotope": "39K", "quadrupole_coupling_size_MHz": 0.892, "highest_NQR_line_MHz": 0.449}, "Lu": {"Vzz_1e21_V_per_m2": 17.3, "asymmetry": 0.03, "isotope": "175Lu", "quadrupole_coupling_size_MHz": 1459, "highest_NQR_line_MHz": 313}, "W": {"Vzz_1e21_V_per_m2": 28.7, "asymmetry": 0.82}, "O1": {"Vzz_1e21_V_per_m2": -2.55, "asymmetry": 0.53, "isotope": "17O", "quadrupole_coupling_size_MHz": 1.58, "highest_NQR_line_MHz": 0.452}, "O2": {"Vzz_1e21_V_per_m2": -1.81, "asymmetry": 0.69, "isotope": "17O", "quadrupole_coupling_size_MHz": 1.12, "highest_NQR_line_MHz": 0.312}, "O3": {"Vzz_1e21_V_per_m2": 2.82, "asymmetry": 0.37, "isotope": "17O", "quadrupole_coupling_size_MHz": 1.75, "highest_NQR_line_MHz": 0.511}, "O4": {"Vzz_1e21_V_per_m2": -3.27, "asymmetry": 0.58, "isotope": "17O", "quadrupole_coupling_size_MHz": 2.02, "highest_NQR_line_MHz": 0.573}}}, "structure": {"cell": {"a": 10.631, "b": 10.242, "c": 7.49, "beta": 130.85}, "sites": [["K", "4e", 0, 0.201, 0.25], ["Lu", "4e", 0, 0.773, 0.25], ["W", "8f", 0.1978, 0.4994, 0.2353], ["O", "8f", 0.0219, 0.3903, 0.967], ["O", "8f", 0.1258, 0.0849, 0.6893], ["O", "8f", 0.1919, 0.4238, 0.4447], ["O", "8f", 0.2202, 0.1573, 0.1209]], "relaxed_in": "r²SCAN", "starting_structure": "a measured one from the Crystallography Open Database"}, "ground_state": {"method": "r²SCAN", "program": "dft", "energy_above_hull_meV_per_atom": 0, "magnetic_order": "none"}, "notes_on_the_results": {"notes": ["Where the asymmetry is near 1, Vzz's sign and axis say little.", "The remaining notes are on the crystal's structure and ground state.", "Learned potentials relaxed some other structures of this formula and put them higher, and DFT didn't calculate them, so one may still be lower."]}, "run_times": {"this_property": ["r²SCAN single point with electric field gradients (24 atoms, 5×5×5 k-mesh): 10 s on 16 vCPUs (AMD EPYC)."]}}